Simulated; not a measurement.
{"formula": "BaRh2As2", "space_group": "I4/mmm", "property": "Raman spectrum", "method": {"name": "harmonic modes at Γ, from force constants by perturbation theory in r²SCAN", "program": "The DFT code, with our own scripts for the modes and their symmetries", "known_error": "In our tests on 8 metals, half of 23 measured Raman lines were met within 2.1%, but three were 13 to 15% off."}, "notes": ["Only a few kinds of bond are examined in naming a mode's motion, so it may also stretch others.", "The lines' areas aren't calculated.", "The k-points can move a metal's low modes far: in our tests a denser mesh raised one by half in one metal, and made a large imaginary one real in another."], "caution": "Some of these results are doubtful; see the notes after them.", "values": {"lines_allowed_by_symmetry": 4, "strongest_line_cm-1": null, "strongest_line_percent_of_area": null, "strongest_line_efficiency_1e-9_per_cm_per_sr": null, "total_efficiency_1e-9_per_cm_per_sr": null, "lines": [{"frequency_cm-1": 130, "symmetry": "Eg", "kinetic_energy_and_motion": "As 73%, Rh 27%"}, {"frequency_cm-1": 155, "symmetry": "B1g", "kinetic_energy_and_motion": "Rh 100%"}, {"frequency_cm-1": 235, "symmetry": "A1g", "kinetic_energy_and_motion": "As 100%"}, {"frequency_cm-1": 244, "symmetry": "Eg", "kinetic_energy_and_motion": "Rh 73%, As 27%; stretches Rh–As"}], "optical_modes_by_where_symmetry_allows_them": {"Raman": "A1g + B1g + 2Eg", "infrared": "2A2u + 2Eu"}}, "structure": {"cell": {"a": 4.052, "c": 13.034}, "sites": [["Ba", "2a", 0, 0, 0], ["Rh", "4d", 0, 0.5, 0.25], ["As", "4e", 0, 0, 0.355]], "relaxed_in": "r²SCAN", "starting_structure": "a calculated one from the Materials Project"}, "ground_state": {"method": "r²SCAN", "program": "dft", "energy_above_hull_meV_per_atom": 0, "magnetic_order": "none"}, "notes_on_the_results": {"notes": ["In r²SCAN the crystal has no gap, so any laser would be in resonance.", "A separate calculation of its harmonic spectrum, by frozen waves, found no imaginary mode at its own wavevectors."]}, "run_times": {"this_property": ["r²SCAN DFPT Γ-point phonons with their ground state (5 atoms, 800 k-points): 2.5 min on 16 vCPUs (AMD EPYC)."]}}